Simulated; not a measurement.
{"formula": "Fe2Ni2Pd2Pt", "space_group": "C2/m", "property": "plasma frequency and Fermi velocity", "method": {"name": "r²SCAN", "program": "The DFT code and BoltzTraP2 26.3.1", "known_error": "In our tests on 28 metals, its plasma frequencies missed the measured ones by 13% in the median and were mostly too high, most of all in the magnets Fe and FeSn, at 1.7 and 2.6 times the measured."}, "notes": ["BoltzTraP2 interpolated the bands from 4888 irreducible k-points. The sums over the Fermi surface are at 300 K, without spin–orbit coupling. The plasma frequency is Drude's, unscreened. All electrons are taken to have one mean free path λ, which isn't calculated. Correlations that make electrons heavier are left out.", "These are the figures of the magnetic order that is given, and can change much with that order.", "The remaining notes are on the crystal's structure and ground state.", "r²SCAN puts the magnetic metals Cr, Fe and Co too low in energy beside many of their compounds, so one that has been made can seem unstable, most of all where that element is among its competing phases.", "r²SCAN can give a metal moments that are too large, or that the real one lacks, and can choose the wrong order."], "values": {"plasma_frequency_eV": 4.91, "rms_fermi_velocity_1e5_m_per_s": 4.1, "resistivity_times_mean_free_path_1e-16_ohm_m2": 12.4, "lowest_plasma_frequency_eV": 4.72, "highest_plasma_frequency_eV": 5.23, "resistivity_times_mean_free_path_along_best_axis_1e-16_ohm_m2": 11.5, "resistivity_times_mean_free_path_along_worst_axis_1e-16_ohm_m2": 14.0, "spin_polarisation_of_current_percent": 69}, "structure": {"cell": {"a": 8.225, "b": 3.81, "c": 5.947, "beta": 100.15}, "sites": [["Fe", "4i", 0.2904, 0, 0.8327], ["Ni", "4i", 0.1446, 0, 0.4357], ["Pd", "4i", 0.4189, 0, 0.283], ["Pt", "2a", 0, 0, 0]], "relaxed_in": "r²SCAN", "starting_structure": "a calculated one from the Alexandria database"}, "ground_state": {"method": "r²SCAN", "program": "dft", "energy_above_hull_meV_per_atom": 79, "magnetic_order": "ferromagnetic"}, "notes_on_the_results": {"notes": ["The plasma frequency is 5.23 eV at 4° from [101], 4.78 at 23° from [10−1] and 4.72 along b, with a root mean square of 4.91.", "The resistivity times λ is 11.5 × 10⁻¹⁶ Ω m² at 3° from the normal to the ab plane, 11.8 along b and 14.0 at 3° from a, with a harmonic mean of 12.4.", "The mean plasma frequency is 4.52 eV for the majority spin and 1.94 eV for the minority spin, which add in squares. In these sums the two spins have 0.12 and 0.60 states per eV and atom, with root-mean-square velocities of 9.21 and 1.77 × 10⁵ m/s. With one relaxation time, the current's spin polarisation is 69%, in favour of the majority spin."]}, "run_times": {"this_property": ["r²SCAN single point with band energies, 20 runs (7 atoms, 980 k-points, spin-polarised): from 21 s to 58 s (both of those: bands at 489 k-points) on 16 vCPUs, summing to 10 min.", "BoltzTraP2, band interpolation and Boltzmann transport, 3 runs (7 atoms): from 25 s (11 bands, 218 irreducible k-points) to 46 s (12 bands, 1,640 irreducible k-points) on 4 vCPUs (AMD EPYC), summing to 1.7 min.", "BoltzTraP2, band interpolation and Boltzmann transport (7 atoms, 12 bands, 4,888 irreducible k-points): 2.0 min on 32 vCPUs (AMD EPYC).", "Together these used 3.9 vCPU-hours."]}}